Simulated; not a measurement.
{"formula": "CePaVO6", "space_group": "P-31c", "property": "relaxed structure and formation energy", "method": {"name": "r²SCAN", "program": "dft", "known_error": "On compounds of Pa to Cm in our tests, with or without rVV10, it missed over 50 measured formation enthalpies by 0.07 to 0.08 eV per atom and 147 volumes by 2.2% on average. Its competing phases and elements may have used any of our builds. Put on one zero, their energies agreed within 0.13 meV per atom in nine of ten, but about one magnetic run in fifty ended in another state."}, "notes": ["A learned potential took the relaxation's first steps, and DFT finished it. No distortion of lower symmetry was looked for, except any that an order of spins or orbitals brings, so the crystal may be unstable against one.", "The values with spin–orbit coupling rest on a further run, with no atom moved and the spins started along c. All the others leave it out. With Pa to Cm we haven't tested the coupling's effect on the formation energy against measurement, and it can differ much between functionals and between programs.", "The hull is built from a list of measured and predicted phases of these elements, in the same method. Most of those were relaxed by a learned potential and then loosely by DFT, which in a few left the potential's cell as it was.", "In our tests the cohesive energies of 22 transition metals missed by 0.4 eV per atom on average, and a compound carries its elements' errors in proportion.", "In our tests the cohesive energies of Th to Cm missed by up to 1 eV per atom.", "The formation energy is relative to fcc Ce, tetragonal Pa, bcc V and O₂ molecules.", "Our list of phases has no other structure of this formula, so none was compared.", "Few compounds of Pa have been made, so a missing competing phase is likelier than usual.", "r²SCAN leaves the 4f electron of trivalent Ce at the Fermi level, which can make an insulator a metal. A partly filled 4f shell has several states in r²SCAN, and a calculation can end in one that is up to 0.1 eV per atom above the lowest.", "Protactinium has no stable isotope, so this crystal is radioactive.", "Without a U, r²SCAN can turn an insulating oxide or halide with moments into a metal.", "r²SCAN can give a metal moments that are too large, or that the real one lacks, and can choose the wrong order.", "The moment on Ce is the spin alone, without the orbital moment, which opposes the spin and is usually larger."], "caution": "Some of these results are doubtful; see the notes after them.", "structure": {"cell": {"a": 5.462, "c": 9.855}, "sites": [["Ce", "2b", 0, 0, 0], ["Pa", "2c", "1/3", "2/3", 0.25], ["V", "2d", "2/3", "1/3", 0.25], ["O", "12i", 0.0292, 0.3706, 0.6404]], "relaxed_in": "r²SCAN", "before_relaxation": {"source": "a calculated one from the Alexandria database", "space_group": "P-31c", "cell": {"a": 5.498, "c": 9.75}, "sites": [["Ce", "2b", 0, 0, 0], ["Pa", "2c", "1/3", "2/3", 0.25], ["V", "2d", "2/3", "1/3", 0.25], ["O", "12i", 0.0185, 0.3529, 0.6359]]}}, "values": {"formation_energy_eV_per_atom": -3.374, "energy_above_hull_meV_per_atom": 156, "cohesive_energy_eV_per_atom": 6.94, "band_gap_eV": 0.0, "states_at_fermi_level_per_eV_per_atom": 0.97, "unenhanced_sommerfeld_coefficient_mJ_per_K2_per_mol_of_atoms": 2.29, "density_g_per_cm3": 6.76, "volume_Å3_per_atom": 14.15, "magnetic_order": "ferromagnetic", "kind_of_order_is_decided_in_this_method": false, "net_moment_μB_per_formula_unit": 2.0, "formation_energy_with_spin_orbit_eV_per_atom": -3.387, "band_gap_with_spin_orbit_eV": 0.0, "states_at_fermi_level_with_spin_orbit_per_eV_per_atom": 0.97, "dimensions_of_bonding": 3, "is_polar": false, "nearest_neighbours_Å": {"V–O": 1.96, "Pa–O": 2.17, "Ce–O": 2.39}, "neighbours": {"Ce": "6 O at 2.39 Å [CeO₆ octahedron]", "Pa": "6 O at 2.17 Å [PaO₆ octahedron, angles 76 to 97°]", "V": "6 O at 1.96 Å [VO₆ octahedron, angles 86 to 93°]", "O": "1 V at 1.96 Å, 1 Pa at 2.17 Å and 1 Ce at 2.39 Å"}, "shortest_distances_of_other_pairs_Å": {"Pa–V": 3.15}, "lowest_mixture_of_other_formulas": [{"formula": "CePaO4", "space_group": "R-3m", "share_of_atoms": 0.333, "formation_energy_eV_per_atom": -3.968, "structure_is_from": "Alexandria"}, {"formula": "CeVO4", "space_group": "I4_1/amd", "share_of_atoms": 0.333, "formation_energy_eV_per_atom": -3.251, "structure_is_from": "the Materials Project"}, {"formula": "PaVO4", "space_group": "P2/c", "share_of_atoms": 0.333, "formation_energy_eV_per_atom": -3.371, "structure_is_from": "our own calculations"}], "energy_above_that_mixture_meV_per_atom": 156}, "notes_on_the_results": {"notes": ["The states at the Fermi level are averaged over about 0.1 eV. Its bands overlap so little that this average may be what gives it most of them, so they and the Sommerfeld coefficient are only rough.", "Through its 6 O, Ce shares corners with 6 Pa and 6 V. Through its 6 O, Pa shares edges with 3 V, and corners with 6 Ce. Through its 6 O, V shares edges with 3 Pa, and corners with 6 Ce.", "The magnetic order is undecided, since the lowest states are too close to rank with confidence.", "A distortion to a lower symmetry strains the crystal by up to 0.9% and shifts atoms by up to 0.05 Å, which is averaged out in the structure that is given. Before that averaging, V has 6 O (2 at 1.90, 2 at 1.98 and 2 at 2.01 Å); Ce has 6 O (2 at 2.36, 2 at 2.38 and 2 at 2.42 Å).", "Any gap is under 0.05 eV, as the valence and conduction bands touch or nearly do. They are at most 0.01 eV apart."]}, "run_times": {"relaxation_and_ground_state": ["The learned potential PET-OMat, first guess at the structure, which DFT may not use (18 atoms): 7 s on 4 vCPUs (Intel Xeon).", "r²SCAN single point, 5 runs (18 atoms): from 13 s (75 k-points, light settings) to 43 s (75 k-points, spin-polarised, light settings) on 4 vCPUs (Intel Xeon), summing to 2.2 min.", "r²SCAN single point, 8 runs (spin-polarised): from 14 s (18 atoms, 196 k-points) to 57 s (36 atoms, 54 k-points, light settings) on 16 vCPUs (Intel Xeon), summing to 4.9 min.", "r²SCAN relaxation (18 atoms, 75 k-points, spin-polarised, 6 steps): 27 s on 16 vCPUs (Intel Xeon).", "r²SCAN single point (18 atoms, 75 k-points, spin-polarised, light settings): 85 s on 4 vCPUs (Intel Xeon).", "r²SCAN single point, 2 runs (36 atoms, 250 k-points, spin-polarised): 30 to 36 min each on 32 vCPUs (Intel Xeon).", "r²SCAN single point, 4 runs (spin-polarised): from 42 s (36 atoms, 54 k-points, light settings) to 12 min (18 atoms, 360 k-points) on 16 vCPUs (Intel Xeon), summing to 17 min.", "r²SCAN relaxation, 2 runs (36 atoms, 45 k-points, spin-polarised, 16 steps): 15 to 18 min each on 16 vCPUs (Intel Xeon).", "r²SCAN relaxation (36 atoms, 84 k-points, spin-polarised, 2 steps): 19 min on 32 vCPUs (Intel Xeon).", "r²SCAN relaxation, with its SCF unconverged (36 atoms, 84 k-points, spin-polarised): 3.5 min on 16 vCPUs (Intel Xeon).", "r²SCAN single point, with its SCF unconverged, 2 runs (36 atoms, 250 k-points, spin-polarised): 13 to 15 min each on 16 vCPUs (Intel Xeon).", "r²SCAN single point with band energies, 2 runs (18 atoms, 360 k-points, spin-polarised): 11 min (bands at 23 k-points) and 13 min (bands at 244 k-points) on 16 vCPUs (Intel Xeon).", "r²SCAN single point with density of states (18 atoms, 75 k-points, 600-point k-mesh for the density of states, spin-polarised): 3.1 min on 16 vCPUs (Intel Xeon).", "r²SCAN+SOC single point with density of states (18 atoms, 75 k-points, 600-point k-mesh for the density of states): 17 min on 16 vCPUs (Intel Xeon).", "Together these used 80 vCPU-hours."]}}